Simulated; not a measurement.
{"material": "amorphous SiO₂/largely crystalline HfO₂ with an oxide layer of Ra", "family": "dipole layers between amorphous silica and largely crystalline hafnia", "design": {"dopant": "Ra", "codopant": null, "share": 50}, "added_cations_1e14_per_cm2": {"Ra": 7.26}, "method": "Learned potentials made this structure. NEP89 quenched the two films, and PET-MAD relaxed them, and then, with every mass set to 25 u, melted the middle of the stack at 5000 K, held it at 3200 K for 4.5 ps, cooled it to 1400 K in 9 ps and then to 100 K, and relaxed it. r²SCAN at 500 eV (PAW, Γ point, dipole correction) then relaxed it for up to 12 steps, towards 0.12 eV/Å. Atoms tagged 0 stayed where the potentials put them, and those tagged 2 moved as one body. The undoped stacks' and crystalline oxides' values were calculated beforehand in the DFT code, with the same PAW files. A threshold shift is the vacuum step of a blank, which is the same stack with a layer of HfO₂, less this stack's.", "check_against_measurements": "This method missed its check: for six elements, differences between mean shifts were 0.32 V off, where 0.25 was allowed and predicting no change gives 0.44. That supports a large change's direction, and not its size. The other quantities are unchecked. No measured shift was compared for Ra.", "limits": "There is no silicon channel, gate metal or fixed charge, and the layer was put at the interface by hand. The potentials have no explicit long-range electrostatics. PET-MAD's energies favour large dipoles more than r²SCAN's do, so it probably exaggerates differences between layers. The slab's free faces can set its gap. The melt's height is fixed by an assumed volume for each oxide, which the added thickness mostly repeats.", "note": "This is one small glass. Its step scatters from glass to glass by 0.6 to 1.2 V, depending on the layer, so only the mean of many is a prediction. A state's shares are as the DFT code divides it among the atoms, and another division would give other shares.", "zero_of_the_shifts": "The blank only adds HfO₂ to HfO₂, which should shift nothing, yet its vacuum step lies 0.26 ± 0.05 V from that of the stack with no layer, for an unknown cause. So the zero of these shifts is unsure by about that much, and those from the blank were mostly more negative than the measured ones.", "threshold_shift_of_all_cells_V": {"mean": -1.057, "standard_error": 0.083, "cells": 127, "mean_from_the_stack_with_no_layer": -0.793}, "r2SCAN": {"vacuum_step_hafnia_less_silica_eV": -0.601, "slab_gap_eV": 3.494, "highest_filled_state_shares": {"O": 0.95, "Si": 0.0, "Hf": 0.03, "Ra": 0.01}, "lowest_empty_state_shares": {"O": 0.46, "Si": 0.0, "Hf": 0.53, "Ra": 0.02}, "threshold_shift_V": -0.795, "largest_force_left_eV_per_angstrom": 0.092, "dopants": {"Ra": {"effective_coordination_number": 6.14, "oxygen_bond_angstrom": 2.794, "share_of_its_oxygens_on_Si": 0.27, "share_of_its_oxygens_on_Hf": 0.76}}, "Si_O_Si_bridges": 45, "oxygens_on_one_Si": 6, "O_O_bonds": 0}, "structure_from_the_learned_potentials": {"cell_angstrom": [10.5, 10.5, 30.0], "elements": "O O Si O Si O O O O O Si Si O O O O O O O Si O O Si O O O O O Si O O O O Si O Si O Si O O Si O O O Si O O O Si O Si Si Si Si Si O O O O O O O O O Si Si Si Si O Si O Si O O O Hf O O O O O O O Hf Hf O O O O O Hf Hf O O O O O O Hf Hf O O Hf O Hf O O Hf Hf O Hf Hf O O Hf O Hf O O Hf O O O O O O Hf O Hf O O Hf O O O Hf O Hf Hf O O Hf Hf O Ra O Ra Ra O Ra O Ra Ra O O O Ra Ra O O", "tags": "1110110010000111110001001100101010111010100110110100000000110000011111112122121211122221112122111121111112211221122212222121222211221112112221121111111111111111", "positions_angstrom": [[2.255, 3.386, 11.587], [10.398, 4.707, 9.68], [2.094, 0.574, 9.454], [2.556, 7.418, 8.687], [3.911, 0.794, 13.198], [10.36, 10.471, 12.156], [2.048, 0.667, 7.86], [3.734, 3.728, 5.927], [1.726, 9.536, 9.834], [0.396, 8.59, 7.643], [4.088, 7.032, 8.337], [5.14, 9.681, 6.808], [4.251, 5.845, 7.25], [2.349, 1.388, 13.344], [4.439, 3.536, 10.237], [8.124, 4.121, 12.551], [0.272, 7.357, 9.978], [0.347, 5.908, 12.178], [7.866, 5.01, 7.538], [4.957, 4.532, 6.611], [5.914, 10.472, 8.009], [8.202, 10.486, 9.33], [1.022, 4.642, 8.5], [4.654, 8.32, 7.547], [6.28, 1.575, 10.311], [6.079, 9.092, 10.124], [7.579, 8.41, 7.838], [7.849, 2.363, 8.277], [1.693, 2.922, 13.02], [9.134, 9.117, 5.766], [4.61, 0.472, 14.572], [1.551, 3.405, 7.589], [7.225, 4.137, 9.945], [1.189, 8.236, 8.991], [6.661, 9.802, 12.587], [10.207, 6.012, 10.725], [4.947, 7.779, 12.06], [7.139, 3.821, 8.357], [3.618, 5.622, 11.595], [9.204, 5.132, 5.395], [3.119, 4.362, 10.682], [6.347, 9.361, 5.732], [3.873, 10.435, 6.135], [2.375, 4.928, 9.392], [5.51, 9.284, 11.641], [7.524, 7.031, 5.651], [6.231, 5.63, 11.814], [2.696, 6.621, 15.406], [2.306, 0.413, 6.277], [4.668, 1.957, 12.268], [7.704, 5.474, 5.989], [7.001, 9.549, 8.833], [0.225, 5.644, 5.782], [2.143, 3.384, 6.047], [7.676, 8.526, 6.213], [5.615, 3.677, 7.828], [6.231, 4.824, 5.583], [2.024, 1.841, 5.543], [4.979, 6.622, 9.625], [0.936, 1.469, 10.17], [0.423, 7.21, 5.326], [0.58, 5.734, 7.376], [1.295, 9.807, 5.611], [1.266, 4.502, 5.218], [0.193, 8.676, 6.051], [4.993, 6.405, 11.213], [7.613, 4.95, 11.298], [7.809, 1.518, 9.663], [8.588, 6.173, 10.863], [10.352, 1.37, 11.37], [3.578, 1.069, 9.944], [4.728, 1.997, 10.613], [9.207, 6.804, 22.948], [8.836, 10.272, 14.68], [7.457, 9.556, 24.721], [5.71, 8.267, 24.341], [4.148, 0.86, 21.124], [2.211, 4.284, 22.758], [3.372, 2.99, 20.035], [3.961, 1.874, 24.78], [4.402, 8.146, 20.761], [6.255, 3.101, 19.812], [7.527, 5.818, 21.1], [9.213, 3.025, 24.346], [0.459, 0.44, 23.247], [5.715, 4.275, 22.761], [0.463, 1.874, 24.775], [10.427, 1.575, 15.648], [0.488, 0.988, 21.131], [9.532, 1.55, 18.107], [9.208, 8.268, 24.34], [9.45, 6.656, 20.677], [3.954, 9.558, 24.716], [7.458, 7.116, 24.768], [5.176, 10.248, 18.567], [7.232, 1.873, 15.983], [3.053, 4.922, 17.946], [7.008, 8.298, 20.016], [7.459, 5.685, 23.241], [0.213, 0.213, 14.175], [2.206, 9.712, 19.879], [7.228, 0.477, 21.078], [5.643, 9.878, 20.394], [5.935, 6.477, 18.435], [2.319, 4.797, 19.742], [3.956, 7.118, 24.767], [3.959, 4.313, 24.713], [2.168, 1.247, 20.122], [0.878, 2.425, 17.331], [0.454, 9.559, 24.712], [3.957, 5.687, 23.241], [7.579, 7.505, 17.85], [7.923, 9.468, 17.336], [7.463, 1.872, 24.782], [3.96, 0.44, 23.253], [0.461, 4.314, 24.709], [5.724, 6.629, 20.358], [5.713, 9.526, 22.763], [2.21, 6.806, 22.943], [5.713, 3.022, 24.348], [2.212, 1.554, 22.959], [0.46, 4.412, 16.641], [5.709, 6.8, 22.951], [0.34, 5.349, 21.002], [2.206, 9.53, 22.758], [9.211, 4.279, 22.758], [2.212, 3.026, 24.344], [5.712, 1.551, 22.966], [2.297, 4.775, 16.078], [0.158, 2.398, 12.667], [9.21, 1.554, 22.962], [7.46, 0.437, 23.254], [1.981, 0.974, 18.166], [0.219, 8.08, 21.087], [9.202, 6.842, 18.736], [2.208, 8.27, 24.337], [2.18, 6.826, 19.536], [4.996, 2.982, 21.15], [0.458, 5.689, 23.236], [7.464, 4.312, 24.716], [9.203, 9.529, 22.761], [2.265, 8.154, 20.959], [8.635, 0.708, 16.526], [0.459, 7.118, 24.763], [9.338, 9.957, 19.854], [1.794, 4.067, 14.091], [2.13, 7.608, 13.075], [7.265, 1.805, 13.349], [7.706, 6.852, 16.024], [2.618, 8.623, 17.324], [1.009, 3.234, 19.264], [9.377, 5.258, 14.619], [6.372, 8.78, 14.901], [8.897, 1.877, 10.818], [4.184, 5.267, 21.002], [2.624, 2.792, 16.333], [4.957, 2.137, 17.444], [8.966, 3.077, 20.349], [1.242, 9.312, 14.905], [4.067, 10.034, 12.104]]}, "structure_after_r2SCAN": {"cell_angstrom": [10.5, 10.5, 30.0], "elements": "O O Si O Si O O O O O Si Si O O O O O O O Si O O Si O O O O O Si O O O O Si O Si O Si O O Si O O O Si O O O Si O Si Si Si Si Si O O O O O O O O O Si Si Si Si O Si O Si O O O Hf O O O O O O O Hf Hf O O O O O Hf Hf O O O O O O Hf Hf O O Hf O Hf O O Hf Hf O Hf Hf O O Hf O Hf O O Hf O O O O O O Hf O Hf O O Hf O O O Hf O Hf Hf O O Hf Hf O Ra O Ra Ra O Ra O Ra Ra O O O Ra Ra O O", "tags": "1110110010000111110001001100101010111010100110110100000000110000011111112122121211122221112122111121111112211221122212222121222211221112112221121111111111111111", "positions_angstrom": [[2.301, 3.351, 11.554], [10.395, 4.684, 9.657], [2.122, 0.569, 9.458], [2.556, 7.418, 8.687], [4.007, 0.783, 13.183], [10.415, 10.445, 12.066], [2.048, 0.667, 7.86], [3.734, 3.728, 5.927], [1.738, 9.534, 9.812], [0.396, 8.59, 7.643], [4.088, 7.032, 8.337], [5.14, 9.681, 6.808], [4.251, 5.845, 7.25], [2.437, 1.364, 13.318], [4.46, 3.512, 10.184], [8.143, 4.068, 12.521], [0.281, 7.334, 9.958], [0.365, 5.826, 12.142], [7.866, 5.01, 7.538], [4.957, 4.532, 6.611], [5.914, 10.472, 8.009], [8.207, 10.488, 9.307], [1.022, 4.642, 8.5], [4.654, 8.32, 7.547], [6.305, 1.56, 10.301], [6.075, 9.074, 10.101], [7.579, 8.41, 7.838], [7.849, 2.363, 8.277], [1.763, 2.886, 12.997], [9.134, 9.117, 5.766], [4.79, 0.486, 14.515], [1.551, 3.405, 7.589], [7.229, 4.133, 9.934], [1.189, 8.236, 8.991], [6.732, 9.743, 12.53], [10.21, 5.992, 10.712], [4.945, 7.761, 12.034], [7.139, 3.821, 8.357], [3.653, 5.593, 11.553], [9.204, 5.132, 5.395], [3.148, 4.337, 10.649], [6.347, 9.361, 5.732], [3.873, 10.435, 6.135], [2.384, 4.924, 9.374], [5.535, 9.256, 11.638], [7.524, 7.031, 5.651], [6.251, 5.614, 11.794], [2.898, 6.45, 15.469], [2.306, 0.413, 6.277], [4.722, 1.972, 12.256], [7.704, 5.474, 5.989], [7.001, 9.549, 8.833], [0.225, 5.644, 5.782], [2.143, 3.384, 6.047], [7.676, 8.526, 6.213], [5.615, 3.677, 7.828], [6.231, 4.824, 5.583], [2.024, 1.841, 5.543], [4.997, 6.615, 9.6], [0.964, 1.49, 10.128], [0.423, 7.21, 5.326], [0.58, 5.734, 7.376], [1.295, 9.807, 5.611], [1.266, 4.502, 5.218], [0.193, 8.676, 6.051], [5.022, 6.39, 11.191], [7.636, 4.928, 11.3], [7.827, 1.519, 9.668], [8.597, 6.154, 10.837], [10.389, 1.363, 11.338], [3.612, 1.05, 9.927], [4.759, 1.986, 10.611], [9.593, 6.482, 22.85], [9.05, 10.093, 14.631], [7.844, 9.235, 24.623], [6.096, 7.946, 24.244], [4.502, 0.518, 21.035], [2.598, 3.962, 22.66], [3.747, 2.672, 19.988], [4.348, 1.552, 24.682], [4.762, 7.857, 20.696], [6.617, 2.774, 19.731], [7.909, 5.522, 21.011], [9.6, 2.703, 24.248], [0.845, 0.118, 23.149], [6.102, 3.954, 22.663], [0.849, 1.552, 24.677], [10.612, 1.464, 15.562], [0.883, 0.681, 21.05], [9.923, 1.217, 18.052], [9.594, 7.947, 24.242], [9.849, 6.3, 20.573], [4.341, 9.236, 24.618], [7.845, 6.794, 24.67], [5.443, 9.903, 18.476], [7.449, 1.622, 16.038], [3.437, 4.523, 17.888], [7.341, 8.011, 19.94], [7.845, 5.363, 23.143], [0.384, 0.141, 14.074], [2.478, 9.4, 19.738], [7.588, 0.182, 21.003], [6.0, 9.572, 20.287], [6.318, 6.18, 18.371], [2.689, 4.473, 19.677], [4.343, 6.796, 24.669], [4.346, 3.991, 24.615], [2.523, 0.96, 19.989], [1.188, 2.164, 17.243], [0.841, 9.237, 24.614], [4.344, 5.365, 23.143], [7.926, 7.26, 17.773], [8.241, 9.23, 17.285], [7.85, 1.55, 24.684], [4.346, 0.118, 23.156], [0.847, 3.993, 24.611], [6.101, 6.344, 20.278], [6.099, 9.205, 22.665], [2.596, 6.484, 22.846], [6.1, 2.7, 24.25], [2.598, 1.232, 22.861], [0.73, 4.187, 16.737], [6.095, 6.478, 22.853], [0.739, 4.99, 20.886], [2.593, 9.208, 22.66], [9.598, 3.957, 22.66], [2.598, 2.704, 24.246], [6.099, 1.229, 22.868], [2.522, 4.596, 16.088], [0.224, 2.369, 12.642], [9.596, 1.233, 22.864], [7.847, 0.115, 23.156], [2.421, 0.739, 18.003], [0.609, 7.705, 21.061], [9.58, 6.683, 18.671], [2.594, 7.948, 24.239], [2.572, 6.501, 19.444], [5.384, 2.655, 21.063], [0.845, 5.367, 23.138], [7.85, 3.991, 24.618], [9.59, 9.208, 22.663], [2.634, 7.853, 20.832], [8.896, 0.494, 16.494], [0.846, 6.797, 24.665], [9.724, 9.596, 19.801], [1.843, 4.046, 14.057], [2.234, 7.387, 13.16], [7.335, 1.693, 13.382], [8.028, 6.66, 15.943], [3.083, 8.583, 17.248], [1.404, 2.866, 19.209], [9.622, 4.953, 14.59], [6.682, 8.668, 14.859], [8.932, 1.879, 10.801], [4.565, 4.961, 20.925], [2.832, 2.6, 16.105], [5.089, 1.914, 17.341], [9.352, 2.669, 20.298], [1.505, 9.308, 14.763], [4.119, 10.037, 12.082]]}, "run_times": ["melt and quench of 2 cells with the learned potential PET-MAD, 64 runs (160 atoms): 1,939 to 7,159 s each on 4 vCPUs (AMD EPYC, Intel Xeon).", "r²SCAN relaxation, 127 runs (160 atoms): 325 to 2,593 s each on 16 vCPUs (AMD EPYC, Intel Xeon).", "HSE06 single point, 4 runs (160 atoms): 514 to 801 s each on 16 vCPUs (AMD EPYC, Intel Xeon)."]}